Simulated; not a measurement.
{"formula": "Rb3Y3NpS8", "space_group": "R-3m", "property": "electric field gradients and quadrupole couplings", "method": {"name": "r²SCAN+rVV10", "program": "dft", "known_error": "In our tests on 74 crystals, none a known magnet or with a U, 83 quadrupole couplings lay typically 10% from the measured ones, but small ones can be far off, and in four salts with nearly degenerate d orbitals Fe's Mössbauer splittings were mostly 1.6 to 3 times too large."}, "notes": ["The gradients are for atoms at rest. Vzz is the tensor's principal value of largest size. A coupling is the size of eQVzz/h, for the isotope's tabulated quadrupole moment Q (Stone, IAEA, INDC(NDS)-0833, 2021). A site's number counts its element's sites in the structure's order.", "Spin–orbit coupling is left out, which can move the gradients at and beside Np. In our tests it moved some heavy elements' by next to nothing, and Bi's in Bi₂Se₃ by over half.", "The gradients are those of the magnetic state, whose order, uneven filling of the orbitals or slight distortion can give a site a gradient or an asymmetry that the structure's symmetry forbids. Where it makes a site's atoms differ, the largest is given. An NQR line leaves out the hyperfine field of that order, which would split it.", "The remaining notes are on the crystal's structure and ground state.", "A partly filled 5f shell has several states in r²SCAN, and a calculation can end in one that is up to 0.1 eV per atom above the lowest, with another gap and another ranking of the magnetic orders.", "The ground state's moments on neptunium are the spins alone, without the orbital moments that spin–orbit coupling brings. The real moments on neptunium, and their order, may be quite different, or they may vanish.", "r²SCAN puts the filled 5f levels of neptunium too high and the empty ones too low, so the real gap may be much wider than r²SCAN's.", "r²SCAN+rVV10 can choose the wrong magnetic order, or give one to a crystal that really has none."], "values": {"sites": {"Rb": {"Vzz_1e21_V_per_m2": -6.13, "asymmetry": 0.47, "Vzz_axis": "along c", "isotope": "87Rb", "quadrupole_coupling_size_MHz": 19.8, "highest_NQR_line_MHz": 10.2}, "Y": {"Vzz_1e21_V_per_m2": 2.46, "asymmetry": 0.06}, "Np": {"Vzz_1e21_V_per_m2": null}, "S1": {"Vzz_1e21_V_per_m2": 0.173, "asymmetry": 0.0, "isotope": "33S", "quadrupole_coupling_size_MHz": 0.29, "highest_NQR_line_MHz": 0.145}, "S2": {"Vzz_1e21_V_per_m2": 0.35, "asymmetry": 0.38, "isotope": "33S", "quadrupole_coupling_size_MHz": 0.584, "highest_NQR_line_MHz": 0.299}}}, "structure": {"cell": {"a": 8.034, "c": 23.134}, "sites": [["Rb", "9d", 0.5, 0, 0.5], ["Y", "9e", 0.5, 0, 0], ["Np", "3a", 0, 0, 0], ["S", "6c", 0, 0, 0.2694], ["S", "18h", 0.1642, 0.8358, 0.0631]], "relaxed_in": "r²SCAN+rVV10", "starting_structure": "a calculated one from the Alexandria database"}, "ground_state": {"method": "r²SCAN+rVV10", "program": "dft", "energy_above_hull_meV_per_atom": null, "magnetic_order": "antiferromagnetic"}, "notes_on_the_results": {"notes": ["In 10²¹ V/m², Vzz comes out as +16.0 (asymmetry 0.00) at Np. That isn't given as a value, since the f shell may be partly filled, and this calculation can't be relied on for which of its orbitals are filled.", "The remaining notes are on the crystal's structure and ground state.", "The spins lie 8.0 Å or more apart and hardly couple, so they would be paramagnetic at all but the lowest temperatures.", "The gap can differ in other magnetic orders that lie close in energy.", "The f electrons can settle in several states here, and a plain start needn't reach the lowest. So after a first relaxation and search of the magnetic orders, the DFT code searched for it, on coarse settings and with no symmetry imposed. The r²SCAN+rVV10 structure and order were then found again, starting from that search's orbitals, which have less symmetry than the structure that is given, as the final ones may. A lower state may still exist, as in a larger cell. The crystal isn't compared with competing phases, since their orbitals weren't searched in that way. The ground state wasn't run with spin–orbit coupling."]}, "run_times": {"this_property": ["r²SCAN+rVV10 single point with electric field gradients (30 atoms, 64 k-points, spin-polarised): 5.9 min on 16 vCPUs (Intel Xeon)."]}}